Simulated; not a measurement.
{"formula": "Dy5Au2Sb", "space_group": "I4/mcm", "property": "optical response and colour of a metal", "method": {"name": "r²SCAN", "program": "our DFT code", "known_error": "In our tests on 21 metals, its reflectance near 633 nm missed the measured one by 4 percentage points in the median, but by 19 to 28 in copper, TiN and AuAl₂, and in an earlier test by 38 in VN."}, "notes": ["The spectrum is that of independent particles, without local fields or spin–orbit coupling. The free electrons' damping isn't calculated, but taken as 0.1 eV. The transitions between bands are smeared by 0.1 eV, and their lifetimes, which would smooth peaks and dips, are left out.", "A reflectance is a flat surface's at normal incidence, and the colour is that of its mirror reflection in daylight. They and ε are means over polarisations. The film is free-standing and has that mean ε, and the sunlight is AM1.5G. The sphere is far smaller than the wavelength, and a value for a range is a mean over photon energy.", "r²SCAN puts the filled d bands of Au too high, so any transitions from them begin too low, in a true metal by some tenths of an eV. The 4f electrons of Dy are held in the core, so every transition from or to them is missing.", "The lowest plasmon is taken as the first energy at which ε₁ rises through zero with an ε₂ under 2, or under 5 if that zero is sharp. The strongest peak of energy loss can lie far higher. Over 8 eV ε₁ often grazes zero, so the plasmon can be many eV wide, and another zero could have counted. Its energy hasn't been tested against measurement.", "The remaining notes are on the crystal's structure and ground state.", "Dy is calculated as trivalent, with its 4f electrons held in the core, so their moment and levels are left out. Its PAW file is pslibrary's, regenerated with an added f projector that was set by agreement with VASP.", "The ground state's values with spin–orbit coupling are our DFT code's without it, plus the changes that VASP finds in r²SCAN, since our DFT code can't add it with our PAW files that hold 4f electrons in the core."], "structure": {"cell": {"a": 8.041, "c": 12.94}, "sites": [["Dy", "4c", 0, 0, 0], ["Dy", "16l", 0.1556, 0.6556, 0.142], ["Au", "8h", 0.363, 0.863, 0], ["Sb", "4a", 0, 0, 0.25]], "relaxed_in": "r²SCAN", "starting_structure": "a calculated one from the Materials Project"}, "values": {"unscreened_plasma_energy_of_free_electrons_eV": 2.3, "least_unscreened_plasma_energy_over_polarisations_eV": 2.12, "polarisation_of_plasmon_and_onset": "along c", "lowest_plasmon_eV": 13.52, "interband_onset_eV": null, "reflectance_percent": {"450 nm": 40, "550 nm": 46, "633 nm": 52, "650 nm": 54}, "permittivity_at_633_nm": {"ε1": -3.4, "ε2": 13}, "interband_ε2": {"0.5 eV": 55, "0.75 eV": 44, "1 eV": 37, "1.25 eV": 29, "1.5 eV": 20, "2 eV": 12, "3 eV": 7.5, "5 eV": 7.3}, "plasmonic_quality_−ε1/ε2_at_633_nm": 0.26, "colour_CIELAB": {"L*": 74, "a*": 2, "b*": 8, "C*": 8}, "sunlight_absorbed_by_an_opaque_piece_percent": 46, "daylight_through_a_10_nm_film_percent": 38, "width_of_hyperbolic_range_eV": 0.0, "absorption_of_a_small_sphere_in_water_um2_per_um3": {"400 to 700 nm": 24, "700 to 1350 nm": 6.2}, "mean_interband_ε2_from_800_to_2500_nm": 35}, "ground_state": {"method": "r²SCAN", "program": "our DFT code", "energy_above_hull_meV_per_atom": 10, "magnetic_order_without_4f_moments": "none"}, "notes_on_the_results": {"notes": ["The free electrons' plasma energy is 2.30 eV (2.1 across c and 2.6 along c). The plasmon is given for light polarised along c, where the crystal conducts best. That polarisation's ε₁ first rises through zero at 0.43 eV, but with an ε₂ of 79 that is too damped to count as a plasmon. The lowest zero that is sharp, or has little loss, is the plasmon at 13.52 eV.", "Up to 8 eV, the mean ε₂ of the transitions between bands has a local peak of 8.6 at 6.0 eV. For light polarised along c, the ε₂ of the transitions between bands is already over 1 at 0.3 eV, the lowest energy that is looked at, so no onset is given. A clear window, in which it stays under 1 just above the plasmon, is looked for only where the plasmon lies under 5 eV.", "At 633 nm, depending on the polarisation, it reflects 50% across c and 57% along c, a contrast of 8 points by the unrounded values.", "The absorption of a small sphere of it in water has no strong, clear peak between 0.5 and 5 eV, but rises to 58 μm² per μm³ by 5 eV. The sphere's plasmon needs ε₁ near −3.5 and a small ε₂.", "From 2.33 eV to 2.99 eV, ε₁ is negative for one polarisation and positive for another, and that is the widest of several such stretches. But to count as hyperbolic it has to be larger in size than ε₂ in both, and no such range is 0.05 eV wide. Within that stretch it comes nearest at 2.68 eV, where ε is 2.2 + 8.9i across c and −3.8 + 7.5i along c."]}, "run_times": {"this_property": ["Our DFT code, r²SCAN single point with independent-particle optics (16 atoms, 144 k-points, 36-point k-mesh for the optics, 274 bands, k·p interpolation between the k-points): 4.2 min on 4 vCPUs (AMD EPYC)."]}}